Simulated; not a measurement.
{"formula": "Cu2CdGeS4", "space_group": "Pmn2_1", "property": "relaxed structure and ground state", "method": {"name": "OFR2", "program": "VASP 6.6.1", "in_general": "The crystal is relaxed with density functional theory in VASP, a plane-wave PAW code, using OFR2, a meta-GGA functional that takes the density's Laplacian in place of the orbitals' kinetic energy, with spin. DFT starts from a learned potential's guess (PET-MAD or PET-OMat) where that lies near the starting structure, and from the starting structure too where the guess goes far. A few collinear magnetic orders are tried wherever a moment survives, and the relaxation keeps the starting symmetry unless such an order lowers it. All this is at 0 K, for perfectly ordered crystals, without zero-point energy, spin–orbit coupling, a Hubbard U or long-range dispersion forces. VASP gives the energies, forces and stresses, and our own optimiser moves the atoms and the cell, with the stress corrected for the finite cutoff. In our tests 14 of 17 magnets with up to four atoms gave a result, for 4 to 38 core-hours each, and most larger ones hadn't after three hours on 16 CPUs. Its stress missed its energy's slope by enough to move the volumes of elemental H, Mn and Fe by 4 to 5%, and its forces on Zr were noisy by up to 0.08 eV/Å. Two elements that it doesn't take here converged in it to energies that seem too low by over 0.1 eV per atom, and a compound could do the same.", "caveats": ["In our tests this functional took one or more elements, which it isn't run on, to energies that seem too low by over 0.1 eV per atom. A compound could do the same."]}, "values": {"volume_Å3_per_atom": 19.49, "density_g_per_cm3": 4.69, "formation_energy_eV_per_atom": -0.459, "band_gap_eV": 0.57, "least_direct_gap_eV": 0.57, "magnetic_order": "none"}, "structure": {"cell": {"a": 7.657, "b": 6.503, "c": 6.263}, "sites": [["Cu", "4b", 0.2489, 0.1722, 0], ["Cd", "2a", 0, 0.3436, 0.498], ["Ge", "2a", 0, 0.6771, 0.9948], ["S", "2a", 0, 0.3427, 0.9017], ["S", "2a", 0, 0.7057, 0.3535], ["S", "4b", 0.2318, 0.8459, 0.862]], "relaxed_in": "OFR2", "starting_structure": "a measured one from the Crystallography Open Database", "before_relaxation": {"space_group": "Pmn2_1", "cell": {"a": 7.692, "b": 6.555, "c": 6.299}, "sites": [["Cu", "4b", 0.248, 0.176, 0], ["Cd", "2a", 0, 0.348, 0.495], ["Ge", "2a", 0, 0.679, 0.99], ["S", "2a", 0, 0.351, 0.894], ["S", "2a", 0, 0.699, 0.338], ["S", "4b", 0.226, 0.844, 0.859]]}}, "measured": ["Measured at an unlisted temperature: a = 7.692 Å, b = 6.555 Å and c = 6.299 Å (Parthé et al., Acta Crystallographica B 25, 1164, 1969; COD 2107119). The relaxed volume is 1.8% smaller. In the measured cell, the relaxed fractional coordinates put every atom within 0.09 Å of its measured place."], "notes_on_the_results": {"notes": ["Relaxed Cu₂CdGeS₄: space group Pmn2_1, 16 atoms in the primitive cell, 19.49 Å³ per atom, 4.69 g/cm³", "Neighbours: Cu has 4 S (1 at 2.27, 1 at 2.28 and 2 at 2.29 Å) [CuS₄ tetrahedron, angles 103 to 115°]. Cd has 4 S (1 at 2.52, 1 at 2.53 and 2 at 2.54 Å) [CdS₄ tetrahedron]. Ge has 4 S at 2.25 Å [GeS₄ tetrahedron, angles 104 to 112°]. S1 has 1 Ge at 2.25 Å, 2 Cu at 2.29 Å and 1 Cd at 2.53 Å. S2 has 1 Ge at 2.25 Å, 2 Cu at 2.27 Å and 1 Cd at 2.52 Å. S3 has 1 Ge at 2.25 Å, 2 Cu at 2.28 and 2.29 Å and 1 Cd at 2.54 Å. The shortest Cu–Cd distance is 3.69 Å, Cu–Ge 3.74 Å, Cd–Ge 3.79 Å and Cu–Cu 3.81 Å.", "Formation energy: −0.459 eV per atom, from fcc Cu (space group Fm-3m), hcp Cd (space group P6_3/mmc), Ge (space group Fd-3m) and orthorhombic S₈ (space group Fddd).", "Magnetism: no moments survive from a start with parallel spins.", "Band gap (OFR2): 0.57 eV, direct, at Γ."]}, "run_times": {"this_calculation": ["VASP, OFR2 single point (16 atoms, 3×3×3 k-mesh, spin-polarised, light settings): 5.2 min on 4 vCPUs (AMD EPYC).", "VASP, OFR2 single point, 2 runs (16 atoms): 2.5 min (72 k-points) and 3.4 min (64 k-points) on 16 vCPUs (AMD EPYC).", "The learned potential PET-OMat, finite-difference Hessian to precondition DFT's relaxation (16 atoms): 8 s on 4 vCPUs (Intel Xeon).", "VASP, OFR2 relaxation (16 atoms, 36 k-points, 3 steps): 4.6 min on 16 vCPUs (AMD EPYC).", "VASP, OFR2 single point with band energies (16 atoms, 72 k-points, bands at 99 k-points): 7.7 min on 16 vCPUs (AMD EPYC).", "Together these used 5.2 vCPU-hours."]}}